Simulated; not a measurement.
{"formula": "Y5ZrPt6", "space_group": "Immm", "property": "plasma frequency and Fermi velocity", "method": {"name": "r²SCAN", "program": "The DFT code and BoltzTraP2 26.3.1", "known_error": "In our tests on 28 metals, its plasma frequencies missed the measured ones by 13% in the median and were mostly too high, most of all in the magnets Fe and FeSn, at 1.7 and 2.6 times the measured."}, "notes": ["BoltzTraP2 interpolated the bands from 15568 irreducible k-points. The sums over the Fermi surface are at 300 K, without spin–orbit coupling. The plasma frequency is Drude's, unscreened. All electrons are taken to have one mean free path λ, which isn't calculated. Correlations that make electrons heavier are left out."], "values": {"plasma_frequency_eV": 5.16, "rms_fermi_velocity_1e5_m_per_s": 5.99, "resistivity_times_mean_free_path_1e-16_ohm_m2": 11.7, "lowest_plasma_frequency_eV": 4.43, "highest_plasma_frequency_eV": 5.55, "resistivity_times_mean_free_path_along_best_axis_1e-16_ohm_m2": 10.3, "resistivity_times_mean_free_path_along_worst_axis_1e-16_ohm_m2": 15.0}, "structure": {"cell": {"a": 4.85, "b": 6.936, "c": 14.85}, "sites": [["Y", "2a", 0, 0, 0], ["Y", "4i", 0, 0, 0.3282], ["Y", "4j", 0.5, 0, 0.1642], ["Zr", "2d", 0.5, 0, 0.5], ["Pt", "4h", 0, 0.2227, 0.5], ["Pt", "8l", 0, 0.264, 0.1528]], "relaxed_in": "r²SCAN", "starting_structure": "a calculated one from the Alexandria database"}, "ground_state": {"method": "r²SCAN", "program": "dft", "energy_above_hull_meV_per_atom": 98, "magnetic_order": "none"}, "notes_on_the_results": {"notes": ["The plasma frequency is 5.55 eV along b, 5.42 along a and 4.43 along c, with a root mean square of 5.16. On their own k-mesh, these sums have 0.59 states per eV and atom at the Fermi level.", "The resistivity times λ is 10.3 × 10⁻¹⁶ Ω m² along b, 10.7 along a and 15.0 along c, with a harmonic mean of 11.7."]}, "run_times": {"this_property": ["r²SCAN single point with band energies, 39 runs (12 atoms, 200 k-points): from 20 s (bands at 65 k-points) to 83 s (bands at 900 k-points) on 16 vCPUs (Intel Xeon), summing to 33 min.", "BoltzTraP2, band interpolation and Boltzmann transport, 5 runs (12 atoms, 8 bands): from 6 s (65 irreducible k-points) to 44 s (2,428 irreducible k-points) on 4 vCPUs (AMD EPYC), summing to 74 s.", "BoltzTraP2, band interpolation and Boltzmann transport, 2 runs (12 atoms, 8 bands): 2.6 min (7,201 irreducible k-points) and 18 min (15,568 irreducible k-points) on 32 vCPUs (Intel Xeon).", "Together these used 20 vCPU-hours."]}}